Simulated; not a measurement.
{"formula": "LaIrIn4Ga", "space_group": "P4/mmm", "property": "optical response and colour of a metal", "method": {"name": "r²SCAN", "program": "dft", "known_error": "In our tests on 21 metals, its reflectance near 633 nm missed the measured one by 4 percentage points in the median, but by 19 to 28 in copper, TiN and AuAl₂, and in an earlier test by 38 in VN."}, "notes": ["The spectrum is that of independent particles, without local fields or spin–orbit coupling. The free electrons' damping isn't calculated, but taken as 0.1 eV. The transitions between bands are smeared by 0.1 eV, and their lifetimes, which would smooth peaks and dips, are left out.", "A reflectance is a flat surface's at normal incidence, and the colour is that of its mirror reflection in daylight. They and ε are means over polarisations. The film is free-standing and has that mean ε, and the sunlight is AM1.5G. The sphere is far smaller than the wavelength, and a value for a range is a mean over photon energy.", "r²SCAN misplaces the f levels of La, so the transitions from or to them are unreliable.", "The lowest plasmon is taken as the first energy at which ε₁ rises through zero with an ε₂ under 2, or under 5 if that zero is sharp. The strongest peak of energy loss can lie far higher. Over 8 eV ε₁ often grazes zero, so the plasmon can be many eV wide, and another zero could have counted. Its energy hasn't been tested against measurement."], "structure": {"cell": {"a": 4.642, "c": 7.616}, "sites": [["La", "1a", 0, 0, 0], ["Ir", "1b", 0, 0, 0.5], ["In", "4i", 0, 0.5, 0.3045], ["Ga", "1c", 0.5, 0.5, 0]], "relaxed_in": "r²SCAN", "starting_structure": "a calculated one from the Open Quantum Materials Database"}, "values": {"unscreened_plasma_energy_of_free_electrons_eV": 4.87, "least_unscreened_plasma_energy_over_polarisations_eV": 4.24, "polarisation_of_plasmon_and_onset": "across c", "lowest_plasmon_eV": 12.54, "interband_onset_eV": null, "reflectance_percent": {"450 nm": 55, "550 nm": 61, "633 nm": 61, "650 nm": 61}, "permittivity_at_633_nm": {"ε1": -4.7, "ε2": 24}, "interband_ε2": {"0.5 eV": 49, "0.75 eV": 39, "1 eV": 31, "1.25 eV": 28, "1.5 eV": 24, "2 eV": 24, "3 eV": 11, "5 eV": 9.6}, "plasmonic_quality_−ε1/ε2_at_633_nm": 0.19, "colour_CIELAB": {"L*": 82, "a*": 0, "b*": 5, "C*": 5}, "sunlight_absorbed_by_an_opaque_piece_percent": 38, "daylight_through_a_10_nm_film_percent": 22, "width_of_hyperbolic_range_eV": 0.0, "absorption_of_a_small_sphere_in_water_um2_per_um3": {"400 to 700 nm": 17, "700 to 1350 nm": 4.9}, "mean_interband_ε2_from_800_to_2500_nm": 33}, "ground_state": {"method": "r²SCAN", "program": "dft", "energy_above_hull_meV_per_atom": 54, "magnetic_order": "none"}, "notes_on_the_results": {"notes": ["The free electrons' plasma energy is 4.87 eV (5.2 across c and 4.2 along c). The plasmon is given for light polarised across c, where the crystal conducts best. That polarisation's ε₁ first rises through zero at 4.00 eV, but with an ε₂ of 8.3 that is too damped to count as a plasmon. The lowest zero that is sharp, or has little loss, is the plasmon at 12.54 eV.", "Up to 8 eV, the mean ε₂ of the transitions between bands has a local peak of 9.9 at 4.8 eV. For light polarised across c, the ε₂ of the transitions between bands is already over 1 at 0.3 eV, the lowest energy that is looked at, so no onset is given. A clear window, in which it stays under 1 just above the plasmon, is looked for only where the plasmon lies under 5 eV.", "At 633 nm, depending on the polarisation, it reflects 59% across c and 64% along c, a contrast of 5 points.", "The absorption of a small sphere of it in water has no strong, clear peak between 0.5 and 5 eV, but rises to 59 μm² per μm³ by 5 eV. The sphere's plasmon needs ε₁ near −3.5 and a small ε₂.", "From 1.00 eV to 1.89 eV, ε₁ is negative for one polarisation and positive for another, and that is the widest of several such stretches. But to count as hyperbolic it has to be larger in size than ε₂ in both, and no such range is 0.05 eV wide. Within that stretch it comes nearest at 1.49 eV, where ε is −7.5 + 23i across c and 8.8 + 27i along c."]}, "run_times": {"this_property": ["r²SCAN single point with independent-particle optics (7 atoms, 384 k-points, 192-point k-mesh for the optics, 112 bands, k·p interpolation between the k-points): 77 s on 4 vCPUs (AMD EPYC)."]}}